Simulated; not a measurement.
{"formula": "GaAs", "space_group": "F-43m", "property": "a dopant's or impurity's charge states, levels and formation energy", "of": {"defect": "Ru on Ga's site"}, "series": ["Guests on Ga's site in GaAs (F-43m)", "Ru on Ga's site in different crystals"], "results": {"r²SCAN": {"method": {"name": "r²SCAN supercell at one k-point, searched from several starting structures in PBEsol, with more supplied afterwards, corrected for its size, and set against HSE06's band edges, with the energies of the states that are stable or nearly so from a larger supercell of 128 atoms at four k-points", "program": "VASP 6.6.1 for the supercells and the alignment of the band edges, and our DFT code for the host's permittivities, gap in HSE06 and competing phases, with our own scripts for the search, the relaxations and the size correction", "known_error": "As it's run here, against 33 measured levels of 4d and 5d metals on a site (21 in Si or Ge), this method was 0.18 eV off on average, or 14% of the gap (35% at worst), and mostly too high, where guessing mid-gap is 26% off. Any that it didn't find in the gap (5) count as at its edge. That passed our mark. The tests of the method as it's run here weren't blind: the calculation, and our rules for which values count, were refined after results on those cases had been seen, though nothing was fitted to them. Formation energies were checked only for 8 interstitial 3d metals in Si, and were 0.43 eV (16%) from measured ones on average, and mostly too low.", "formation_energies": "They are VASP's, all shifted by under 0.01 eV, which is our DFT code's difference from it on single points at a charge of 0, each with its own elements. That is because VASP's PAW files here are lighter."}, "values": {"host_band_gap_in_HSE06_eV": 1.36, "stable_charges": [1, 0, -1], "transition_levels": [{"charges": "+1/0", "above_valence_band_eV": 0.65, "below_conduction_band_eV": 0.71}, {"charges": "0/-1", "above_valence_band_eV": 1.08, "below_conduction_band_eV": 0.28}], "formation_energy_with_fermi_level_at_valence_band_top_eV": {"+1": 1.57, "0": 2.23, "-1": 3.3, "-2": 5.19}, "formation_energy_with_fermi_level_in_mid_gap_eV": 2.23, "growth_for_these_energies": {"favours_the_defect": "most", "chemical_potentials_from_elements_at_0_K_eV": {"Ru": -0.43, "Ga": -0.45}, "in_equilibrium_with": ["solid RuGa₂ from the Materials Project", "solid RuAs₂ from the Materials Project"]}, "unpaired_electrons": {"+1": 0, "0": 1, "-1": 2}, "capture_of_a_carrier": {"check_of_the_relaxation_energy": {"method": "r²SCAN in VASP, on its own structures, corrected for each cell's size", "in_the_first_supercell_at_one_k_point_eV": 0.2, "in_128_atoms_with_four_k_points_eV": 0.07, "note": "If the defect's level is nearly degenerate, those four can hide a real Jahn–Teller distortion, and that cell's value may itself be too low."}, "doubt": "In r²SCAN a larger supercell with four k-points makes the relaxation energy 65% lower. If the defect's level is nearly degenerate, those four can hide a real Jahn–Teller distortion, and that cell's value may itself be too low. Neither cell's value is known to be right. This capture's own is the first cell's, so it and the distance, Huang–Rhys factor, barrier and emission that go with it can't be trusted. The zero-phonon line doesn't depend on it.", "charge_before": 1, "captures": "electron", "zero_phonon_line_eV": 0.7, "relaxation_energy_eV": 0.2, "mean_phonon_energy_meV": 22, "huang_rhys_factor": null, "classical_barrier_to_nonradiative_capture_eV": null, "emission_peak_if_radiative_eV": null, "emission_width_at_300_K_eV": null}}, "bader_charges": {"method": "Bader's partition of r²SCAN's density in our DFT code, on VASP's structures and spins, in units of e. They are usually much smaller than formal charges.", "by_the_cell's_charge": {"+1": {"guest": 0.15, "atom_that_it_replaces": 0.77, "nearest_neighbours": [{"element": "As", "count": 4, "mean_charge": -0.53, "in_the_perfect_crystal": -0.77}]}, "0": {"guest": 0.11, "atom_that_it_replaces": 0.77, "nearest_neighbours": [{"element": "As", "count": 4, "mean_charge": -0.57, "in_the_perfect_crystal": -0.77}]}, "−1": {"guest": 0.06, "atom_that_it_replaces": 0.77, "nearest_neighbours": [{"element": "As", "count": 4, "mean_charge": -0.6, "in_the_perfect_crystal": -0.77}]}}}, "second_code": {"method": "Our DFT code repeated the stable states in r²SCAN as single points on VASP's structures and spins, with its own PAW files and its own energies of the elements. It then searched each for a lower electronic state, with the spin free and the atoms held. The structures, the band edges, any change in a larger supercell and any hydrogen-like estimate are taken from the first calculation, so those aren't checked.", "levels_above_valence_band": {"(+1/0)": {"VASP_eV": 0.65, "dft_eV": 0.64, "difference_as_percent_of_the_gap": -0.7}, "(0/−1)": {"VASP_eV": 1.08, "dft_eV": 1.07, "difference_as_percent_of_the_gap": -0.4}}, "formation_energy_from_the_elements_in_mid_gap": {"VASP_eV": 2.24, "dft_eV": 2.24, "difference_as_percent": 0.0}, "search_by_charge": {"+1": "It found no state more than 0.05 eV lower.", "0": "It found no state more than 0.05 eV lower.", "−1": "It found no state more than 0.05 eV lower."}}, "g0w0": {"method": "Our DFT code ran G₀W₀ from r²SCAN, without spin–orbit coupling, on the host's own cell, with a k-mesh of 4×4×4, and on the defect's closed shells, with the supercell's 54 sites and one k-point. A closed shell's quasiparticle gives the level with the atoms held, and our own code corrects that for the cell's size, taking its charge as a point. VASP's energy of the relaxation that follows is added where an electron leaves, and subtracted where one arrives. A level that takes several electrons at once is the mean of its steps. These levels weren't converged in the cell's size or checked against measurements, and a d or f level can depend strongly on the functional from which G₀W₀ starts.", "host's_gap_eV": 1.41, "levels": {"(+1/0)": {"r²SCAN's_level_as_percent_of_HSE06's_gap": 48, "G₀W₀'s_level_above_its_valence_band_eV": 0.76, "as_percent_of_its_gap": 54, "steps": [{"from_charge": 1, "to_charge": 0, "G₀W₀'s_level_with_the_atoms_held_eV": 0.76, "r²SCAN's_relaxation_energy_eV": 0.2, "change_in_a_larger_supercell_eV": 0.2}]}}}}, "HSE06": {"method": {"name": "HSE06 supercell at one k-point, with the atoms relaxed from where r²SCAN left them after a search in PBEsol, and also from where the other hybrid did, and from the structures that were supplied afterwards, and corrected for its size, with r²SCAN's changes of energy in a larger supercell of 128 atoms at four k-points", "program": "Our DFT code, after the semilocal runs in VASP 6.6.1, with our own scripts for the search, the relaxations and the size correction", "known_error": "As it's run here, against 33 measured levels of 4d and 5d metals on a site (21 in Si or Ge), this method was 0.12 eV off on average, or 10% of the gap (32% at worst), and mostly too high, where guessing mid-gap is 26% off. Any that it didn't find in the gap (6) count as at its edge. That passed our mark. The tests of the method as it's run here weren't blind: the calculation, and our rules for which values count, were refined after results on those cases had been seen, though nothing was fitted to them."}, "values": {"host_band_gap_eV": 1.36, "stable_charges": [1, 0, -1], "transition_levels": [{"charges": "+1/0", "above_valence_band_eV": 0.59, "below_conduction_band_eV": 0.77}, {"charges": "0/-1", "above_valence_band_eV": 1.03, "below_conduction_band_eV": 0.33}], "capture_of_a_carrier": {"check_of_the_relaxation_energy": {"method": "r²SCAN in VASP, on its own structures, corrected for each cell's size", "in_the_first_supercell_at_one_k_point_eV": 0.2, "in_128_atoms_with_four_k_points_eV": 0.07, "note": "If the defect's level is nearly degenerate, those four can hide a real Jahn–Teller distortion, and that cell's value may itself be too low."}, "doubt": "In r²SCAN a larger supercell with four k-points makes the relaxation energy 65% lower. If the defect's level is nearly degenerate, those four can hide a real Jahn–Teller distortion, and that cell's value may itself be too low. Neither cell's value is known to be right. This capture's own is the first cell's, so it and the distance, Huang–Rhys factor, barrier and emission that go with it can't be trusted. The zero-phonon line doesn't depend on it.", "charge_before": 1, "captures": "electron", "zero_phonon_line_eV": 0.77, "relaxation_energy_eV": 0.2, "mean_phonon_energy_meV": 21, "huang_rhys_factor": null, "classical_barrier_to_nonradiative_capture_eV": null, "emission_peak_if_radiative_eV": null, "emission_width_at_300_K_eV": null}}}, "DD-RSH-CAM": {"method": {"name": "DD-RSH-CAM supercell at one k-point, with the atoms relaxed from where r²SCAN left them after a search in PBEsol, and from the structures that were supplied afterwards, and corrected for its size, with r²SCAN's changes of energy in a larger supercell of 128 atoms at four k-points", "program": "Our DFT code, after the semilocal runs in VASP 6.6.1, with our own scripts for the search, the relaxations and the size correction", "known_error": "As it's run here, against 31 measured levels of 4d and 5d metals on a site (21 in Si or Ge), this method was 0.17 eV off on average, or 13% of the gap (32% at worst), and mostly too high, where guessing mid-gap is 25% off. Any that it didn't find in the gap (6) count as at its edge. That passed our mark. It gave no value for 2 more. The tests of the method as it's run here weren't blind: the calculation, and our rules for which values count, were refined after results on those cases had been seen, though nothing was fitted to them."}, "values": {"host_band_gap_eV": 1.57, "stable_charges": [1, 0, -1], "transition_levels": [{"charges": "+1/0", "above_valence_band_eV": 0.59, "below_conduction_band_eV": 0.98}, {"charges": "0/-1", "above_valence_band_eV": 1.01, "below_conduction_band_eV": 0.56}], "capture_of_a_carrier": {"check_of_the_relaxation_energy": {"method": "r²SCAN in VASP, on its own structures, corrected for each cell's size", "in_the_first_supercell_at_one_k_point_eV": 0.2, "in_128_atoms_with_four_k_points_eV": 0.07, "note": "If the defect's level is nearly degenerate, those four can hide a real Jahn–Teller distortion, and that cell's value may itself be too low."}, "doubt": "In r²SCAN a larger supercell with four k-points makes the relaxation energy 65% lower. If the defect's level is nearly degenerate, those four can hide a real Jahn–Teller distortion, and that cell's value may itself be too low. Neither cell's value is known to be right. This capture's own is the first cell's, so it and the distance, Huang–Rhys factor, barrier and emission that go with it can't be trusted. The zero-phonon line doesn't depend on it.", "charge_before": 1, "captures": "electron", "zero_phonon_line_eV": 0.98, "relaxation_energy_eV": 0.21, "mean_phonon_energy_meV": 22, "huang_rhys_factor": null, "classical_barrier_to_nonradiative_capture_eV": null, "emission_peak_if_radiative_eV": null, "emission_width_at_300_K_eV": null}}}}, "agreement": "The functionals r²SCAN, HSE06 and DD-RSH-CAM agree that this defect can turn positive (a donor level) or negative (an acceptor level), and that it is stable at a charge of +1, 0 and −1. A level counts here however deep it is, and needn't dope the crystal. Of the levels that can be compared, (0/−1) differs most: r²SCAN, HSE06 and DD-RSH-CAM put it 79%, 76% and 64% of the way up their gaps, and differ by 15% of the gap. These results aren't independent: they share the structures that were supplied, the hybrids otherwise start from r²SCAN's structures and spins, or from each other's, and try no other charge, and r²SCAN takes HSE06's band edges.", "formation_energy_from_the_elements_in_mid_gap": {"about": "The guest comes from its element at 0 K, and any atom that it replaces returns to its own, so no compound limits their chemical potentials. The Fermi level is in the middle of HSE06's gap, and each method has its own lowest charge there. The elements have r²SCAN's structures and magnetic orders in each method, but for weak moments and moves worth under 0.05 eV, and any change that r²SCAN found in a larger supercell is added in each. Unless it's noted otherwise, the r²SCAN and rev-vdW-DF2 values are VASP's, shifted by our DFT code's difference from it on single points in r²SCAN. The HSE06 value comes from the same code and supercells as its levels, with no dispersion forces. The rev-vdW-DF2 value comes from single points in VASP on r²SCAN's structures and spins, at each charge within 0.5 eV of the lowest in r²SCAN. HSE06's and rev-vdW-DF2's formation energies haven't been checked against measurements. The charge in mid-gap is 0 in r²SCAN, 0 in HSE06, +1 in rev-vdW-DF2. HSE06's value rests on elemental Ru, and a hybrid is poorly suited to a metal with partly filled d bands.", "r²SCAN": {"program": "VASP, shifted towards our DFT code", "charge": 0, "energy_eV": 2.24}, "HSE06": {"program": "our DFT code", "charge": 0, "energy_eV": 2.09, "by_charge_with_fermi_level_at_valence_band_top_eV": {"+1": 1.5, "0": 2.09, "−1": 3.12}}, "rev-vdW-DF2": {"program": "VASP, shifted towards our DFT code", "charge": 1, "energy_eV": 2.22}, "agreement": {"on_the_sign": "they agree", "spread_eV": 0.15, "spread_as_percent_of_the_mean_size": 7}}, "explaining_quantities": {"about": "These are for the first supercell, and the charges that came out stable, except those whose energy is only an estimate. Each functional relaxes from the last one's structure, and stops once it's predicted to gain under 8 meV more (16 in r²SCAN, after its first step), so distances may be a few hundredths of an Å off its own minimum, or still the last one's. One k-point can split bonds that should be equal, by as much as 6% for a soft centre in a narrow gap, and so a splitting of that size doesn't show a real distortion. A guest's move off its site may be false too. Orbitals are Kohn–Sham ones at the supercell's one k-point, which misses the band edges, and count from that functional's own valence-band top with no correction for the cell's charge, so they aren't transition levels. The nearest atoms needn't all be bonded.", "host_band_edges_on_r²SCAN's_structure_with_the_mean_potentials_aligned": {"r²SCAN": {"valence_band_top_eV": 0.0, "conduction_band_bottom_eV": 0.93}, "HSE06": {"valence_band_top_eV": -0.17, "conduction_band_bottom_eV": 1.19}}, "host_static_permittivity_in_r²SCAN_principal_values": [13.6, 13.6, 13.6], "r²SCAN": {"moments_and_shares": "within VASP's atomic spheres", "nearest_atoms_of_the_replaced_atom_Å": {"As": [2.45, 2.45, 2.45, 2.45]}, "by_charge": {"+1": {"nearest_atoms_Å": {"As": [2.39, 2.39, 2.39, 2.39]}, "guest_off_its_site_Å": 0.07, "largest_move_of_a_host_atom_Å": 0.11, "the_cell's_moment_μB": 0, "highest_filled_orbital": {"eV": -0.3, "percent_on_the_guest": 8}, "lowest_empty_orbital": {"eV": 0.56, "percent_on_the_guest": 53}}, "0": {"nearest_atoms_Å": {"As": [2.39, 2.39, 2.39, 2.4]}, "guest_off_its_site_Å": 0.05, "largest_move_of_a_host_atom_Å": 0.1, "the_cell's_moment_μB": 1, "moment_on_the_guest_μB": 0.57, "highest_filled_orbital": {"eV": 0.24, "percent_on_the_guest": 50}, "lowest_empty_orbital": {"eV": 0.94, "percent_on_the_guest": 54}}, "-1": {"nearest_atoms_Å": {"As": [2.36, 2.36, 2.41, 2.41]}, "guest_off_its_site_Å": 0.02, "largest_move_of_a_host_atom_Å": 0.11, "the_cell's_moment_μB": 2, "moment_on_the_guest_μB": 1.13, "highest_filled_orbital": {"eV": 0.71, "percent_on_the_guest": 50}, "lowest_empty_orbital": {"eV": 1.3, "percent_on_the_guest": 52}}}}, "HSE06": {"moments_and_shares": "Hirshfeld's and Voronoi's, in our DFT code", "nearest_atoms_of_the_replaced_atom_Å": {"As": [2.45, 2.45, 2.45, 2.45]}, "by_charge": {"+1": {"nearest_atoms_Å": {"As": [2.37, 2.37, 2.37, 2.38]}, "guest_off_its_site_Å": 0.08, "largest_move_of_a_host_atom_Å": 0.14, "the_cell's_moment_μB": 0, "highest_filled_orbital": {"eV": -0.38, "percent_on_the_guest": 3}, "lowest_empty_orbital": {"eV": 0.96, "percent_on_the_guest": 37}}, "0": {"nearest_atoms_Å": {"As": [2.37, 2.37, 2.38, 2.39]}, "guest_off_its_site_Å": 0.06, "largest_move_of_a_host_atom_Å": 0.12, "the_cell's_moment_μB": 1, "moment_on_the_guest_μB": 0.61, "highest_filled_orbital": {"eV": 0.01, "percent_on_the_guest": 30}, "lowest_empty_orbital": {"eV": 1.33, "percent_on_the_guest": 35}}, "-1": {"nearest_atoms_Å": {"As": [2.36, 2.37, 2.42, 2.43]}, "guest_off_its_site_Å": 0.03, "largest_move_of_a_host_atom_Å": 0.12, "the_cell's_moment_μB": 2, "moment_on_the_guest_μB": 1.25, "highest_filled_orbital": {"eV": 0.53, "percent_on_the_guest": 31}, "lowest_empty_orbital": {"eV": 1.78, "percent_on_the_guest": 37}}}}, "DD-RSH-CAM": {"moments_and_shares": "Hirshfeld's and Voronoi's, in our DFT code", "nearest_atoms_of_the_replaced_atom_Å": {"As": [2.45, 2.45, 2.45, 2.45]}, "by_charge": {"+1": {"nearest_atoms_Å": {"As": [2.36, 2.36, 2.36, 2.36]}, "guest_off_its_site_Å": 0.09, "largest_move_of_a_host_atom_Å": 0.16, "the_cell's_moment_μB": 0, "highest_filled_orbital": {"eV": -0.36, "percent_on_the_guest": 3}, "lowest_empty_orbital": {"eV": 1.05, "percent_on_the_guest": 36}}, "0": {"nearest_atoms_Å": {"As": [2.37, 2.37, 2.37, 2.39]}, "guest_off_its_site_Å": 0.06, "largest_move_of_a_host_atom_Å": 0.13, "the_cell's_moment_μB": 1, "moment_on_the_guest_μB": 0.7, "highest_filled_orbital": {"eV": -0.04, "percent_on_the_guest": 26}, "lowest_empty_orbital": {"eV": 1.38, "percent_on_the_guest": 34}}, "-1": {"nearest_atoms_Å": {"As": [2.37, 2.37, 2.43, 2.43]}, "guest_off_its_site_Å": 0.03, "largest_move_of_a_host_atom_Å": 0.12, "the_cell's_moment_μB": 2, "moment_on_the_guest_μB": 1.4, "highest_filled_orbital": {"eV": 0.47, "percent_on_the_guest": 27}, "lowest_empty_orbital": {"eV": 1.79, "percent_on_the_guest": 35}}}}}, "structure": {"host": {"relaxed_in": "r²SCAN", "relaxed_by": "our DFT code", "cell": {"a": 5.668}, "sites": [["Ga", "4a", 0, 0, 0], ["As", "4c", 0.25, 0.25, 0.25]], "starting_structure": "a measured one from the Crystallography Open Database"}, "defect_in_r²SCAN": {"supercell_vectors_Å": [[-8.502, 0.0, 8.502], [0.0, 8.502, 8.502], [-8.502, 8.502, 0.0]], "the_16_nearest_atoms_from_the_guest_by_charge_Å": {"+1": [["As", 1.35, 1.44, 1.35], ["As", 1.4, -1.33, -1.41], ["As", -1.41, -1.33, 1.4], ["As", -1.36, 1.43, -1.35], ["Ga", 2.85, -2.77, 0.03], ["Ga", 0.02, -2.77, 2.85], ["Ga", -0.04, -2.77, -2.86], ["Ga", -2.86, -2.77, -0.04], ["Ga", 2.83, 0.06, 2.83], ["Ga", -2.84, 0.07, -2.84], ["Ga", 2.84, 0.11, -2.86], ["Ga", -2.86, 0.11, 2.84], ["Ga", -0.04, 2.91, 2.82], ["Ga", 0.03, 2.9, -2.83], ["Ga", 2.83, 2.91, -0.05], ["Ga", -2.84, 2.9, 0.04]], "0": [["As", 1.37, -1.41, -1.36], ["As", -1.36, -1.41, 1.37], ["As", 1.43, 1.27, 1.44], ["As", -1.43, 1.29, -1.44], ["Ga", 2.83, 2.76, 0.0], ["Ga", 0.01, 2.76, 2.83], ["Ga", -2.84, 2.76, -0.02], ["Ga", -0.02, 2.77, -2.84], ["Ga", 2.82, -0.02, -2.83], ["Ga", -2.83, -0.02, 2.83], ["Ga", -2.83, -2.86, -0.02], ["Ga", -0.01, -2.86, -2.83], ["Ga", 2.83, -2.86, 0.02], ["Ga", 0.01, -2.86, 2.83], ["Ga", -2.87, -0.06, -2.87], ["Ga", 2.87, -0.06, 2.87]], "-1": [["As", 1.33, -1.41, -1.35], ["As", -1.33, -1.42, 1.33], ["As", 1.39, 1.4, 1.39], ["As", -1.38, 1.4, -1.4], ["Ga", -2.79, 0.01, 2.78], ["Ga", 2.78, 0.02, -2.8], ["Ga", 2.81, -2.82, -0.01], ["Ga", 2.82, 0.06, 2.81], ["Ga", -2.81, 0.06, -2.83], ["Ga", 0.0, -2.82, -2.83], ["Ga", -0.01, -2.83, 2.82], ["Ga", -2.82, -2.83, -0.01], ["Ga", -2.81, 2.85, -0.05], ["Ga", 0.03, 2.86, 2.81], ["Ga", 2.82, 2.85, 0.03], ["Ga", -0.04, 2.85, -2.83]]}}}, "notes": {"on all the methods": ["Charges from +1 to −3 were calculated, in a supercell of 54 atoms whose images lie 12.0 Å apart. There, at one mean-value k-point, away from Γ, VASP relaxed 35 defect structures with PBEsol, and then, with r²SCAN, the best at each charge that the defect held. A relaxation stops, often at its first step in the second functional, once it is predicted to gain under 4 meV more in the first or 8 meV in the second (16 after its first step), and that gain is counted. One that runs out of steps may have up to 50 meV left. The size correction (after Kumagai and Oba) uses a static permittivity of 13.6. Of the structures in PBEsol, 16 began from random distortions, at charges of +1, 0, −1 and −2. Where PBEsol left other forms near the best there, the lowest few were relaxed in r²SCAN too. That stage found no clearly lower state that is counted. After all that, one more structure was supplied, since other runs of ours suggested a lower state or a further stable charge. At −1 there was one from a separate search of ours for the same defect, in r²SCAN and HSE06, whose moves of the atoms were copied from a wider supercell. That one was relaxed in r²SCAN in the first supercell and, if it was sound there, in the larger one, which decides. That lowered r²SCAN's own state by 0.19 eV at −1. No such find was supplied at other charges, whose changes in the larger supercell stay as they were.", "Only the nearest neighbours are listed, so longer bonds may be left out.", "Every value leaves out spin–orbit coupling, which in r²SCAN narrows the host's gap by 0.11 eV (11%).", "The host was relaxed with its symmetry kept. On a coarser k-mesh that both codes took, VASP's gap with the supercell's PAW files differs from our DFT code's in HSE06 by −0.016 eV (−1.2%), and in DD-RSH-CAM by −0.075 eV (−4.7%). The conduction-band bottom is set by our DFT code's gap, so depths below it from VASP's cells would change by as much against VASP's own.", "DD-RSH-CAM's share of exact exchange comes from the electronic permittivity in r²SCAN, and wasn't made self-consistent. Fitted to the screening in the random-phase approximation on r²SCAN's bands, its inverse range is 1.20 Å⁻¹.", "The search can still miss a lower structure. In 91 settled defects of a random sample, twelve further random starting structures at each charge that they held lowered the least energy at some Fermi level by over 0.1 eV in 11, in r²SCAN's first supercell. The median of those falls was 0.4 eV (17% of the gap), and the largest 1.9 eV. Counting unstable charges too, 27 of 424 states fell by over 0.1 eV. This record's values include no such further random structures.", "To scale any error here, 0.1 eV is 7.4% of this crystal's gap in HSE06. The tests and other runs of ours that the methods' notes cite mostly used earlier builds of the programs."], "on r²SCAN": ["Aligned by the mean electrostatic potential, HSE06's valence-band top lies 0.17 eV below r²SCAN's, and its conduction-band bottom 0.25 eV above r²SCAN's, whose gap is 0.93 eV with the supercell's settings. Unless it is said below, a deep level stays put while those edges move, so its depth changes by that edge's shift.", "With r²SCAN, VASP also relaxed the states that are stable or nearly so in a larger supercell, of 128 atoms whose images lie 16.0 Å apart, and corrected them likewise. That changed their energies by +0.03 eV at +1, +0.23 eV at 0 and +0.22 eV at −1. In that cell they and the perfect crystal were last relaxed with four k-points in place of one, which by itself changed their energies by up to 0.31 eV. The results include those changes, while the structures and the relaxation that follows a capture are the first cell's. Any other charge takes the change of the nearest one that was repeated. Counting from the valence-band top, the first cell alone gave (+1/0) at 0.45 eV; (0/−1) at 1.09 eV. A still larger cell might move (+1/0) and the formation energy by up to as much again, either way.", "At a charge of −1, with two unpaired electrons and 73% of the atoms' spin on one Ru, it has 4 As at 2.36 to 2.41 Å, where Ga had 4 As at 2.45 Å. At a charge of 0, with one unpaired electron and 70% of the atoms' spin on one Ru, it has 4 As at 2.39 Å, where Ga had 4 As at 2.45 Å. At a charge of +1, it has 4 As at 2.39 Å, where Ga had 4 As at 2.45 Å.", "At a charge of +1 the defect can capture an electron from the conduction-band bottom, which frees 0.70 eV. The atoms then move, by 2.8 amu^½ Å in mass-weighted distance, and give 0.20 eV to phonons. Of that relaxation, 0.02 eV is the correction for the cell's size, mostly for the ions' polarisation beyond it. The motion and its forces are only those within the cell. By the forces that set off that motion, the phonons' mean energy is 22 meV. Any error in HSE06's gap passes into these energies. This isn't the light of a transition within Ru's own d or f shells, which wasn't calculated. In our tests of an earlier version of this method in GaN, emission peaks were 0.15 to 0.9 eV too low, or 4 to 26% of its gap. In r²SCAN a larger supercell with four k-points makes the relaxation energy 65% lower. If the defect's level is nearly degenerate, those four can hide a real Jahn–Teller distortion, and that cell's value may itself be too low. Neither cell's value is known to be right. This capture's own is the first cell's, so it and the distance, Huang–Rhys factor, barrier and emission that go with it can't be trusted. The zero-phonon line doesn't depend on it.", "Where Ru has a partly filled d or f shell, its levels are less sure, since r²SCAN misplaces such a shell.", "With the Fermi level at the valence-band top, the formation energy is 7.38 eV at a charge of −3. By these runs that charge is never stable, and in a larger cell the defect may not keep it.", "The chemical potentials rest on energies at 0 K in r²SCAN, by our DFT code, of the elements, the host and any competing phases, each relaxed within its symmetry and searched for lower magnetic states in small cells. Those phases were picked from lists of known and predicted crystals by earlier calculations and learned potentials' estimates, so one may have been missed. Unmeasured cells that seem to be only the host with a little of the guest weren't counted."], "on HSE06": ["Our DFT code then relaxed the perfect cell and nine of the defect's structures in HSE06, on the same lattice. The perfect cell's atoms hardly moved. The valence-band top is the perfect cell's highest level, moved by HSE06's step from its k-point to the true top, and the gap of 1.4 eV is HSE06's by our DFT code.", "At each structure's end our DFT code searched for a lower electronic state, with the net spin free. The atoms were held in that search, so it can miss a state that is lower only once they have moved. For the states that count it found none more than 0.03 eV lower.", "At a charge of −2 the defect was also relaxed from the structure and spin that it has in DD-RSH-CAM, which gave no clearly lower state that it holds tightly. Last, this hybrid relaxed the defect straight from each supplied structure. At −1 that gave the state that counts, whose gain on relaxing is from there.", "With r²SCAN, VASP also relaxed the states that are stable or nearly so in a larger supercell, of 128 atoms whose images lie 16.0 Å apart, and corrected them likewise. That changed their energies by +0.03 eV at +1, +0.23 eV at 0 and +0.22 eV at −1. In that cell they and the perfect crystal were last relaxed with four k-points in place of one, which by itself changed their energies by up to 0.31 eV. HSE06 wasn't run in that cell, and its energies at those charges are given the same changes. A still larger cell might move a level by up to as much again, either way. Any other charge takes the change of the nearest one that was repeated.", "As the Fermi level rises through the gap, the defect's charge goes from +1 to 0, then −1. (+1/0) lies 0.59 eV above the valence-band top and 0.77 eV below the conduction-band bottom. (0/−1) lies 1.03 eV above the valence-band top and 0.33 eV below the conduction-band bottom.", "Counting from the valence-band top, the study from r²SCAN's energies, in the same gap, has (+1/0) at 0.65 eV; (0/−1) at 1.08 eV.", "At a charge of −1, with two unpaired electrons and 62% of the atoms' spin on one Ru, it has 4 As at 2.36 to 2.43 Å, where Ga had 4 As at 2.45 Å. At a charge of 0, with one unpaired electron and 60% of the atoms' spin on one Ru, it has 4 As at 2.38 Å, where Ga had 4 As at 2.45 Å. At a charge of +1, it has 4 As at 2.37 Å, where Ga had 4 As at 2.45 Å.", "The defect's own relaxation in HSE06 gained 0.01 eV at +1, 0.01 eV at 0, 0.08 eV at −1, 0.01 eV at −2 and 0.01 eV at −3.", "At a charge of +1 the defect can capture an electron from the conduction-band bottom, which frees 0.77 eV. The atoms then move, by 3.1 amu^½ Å in mass-weighted distance, and give 0.20 eV to phonons. Of that relaxation, 0.02 eV is the correction for the cell's size, mostly for the ions' polarisation beyond it. The motion and its forces are only those within the cell. By the forces that set off that motion, the phonons' mean energy is 21 meV. Any error in HSE06's gap passes into these energies. This isn't the light of a transition within Ru's own d or f shells, which wasn't calculated. This hybrid's light, as it's calculated here, wasn't checked against measurement. In r²SCAN a larger supercell with four k-points makes the relaxation energy 65% lower. If the defect's level is nearly degenerate, those four can hide a real Jahn–Teller distortion, and that cell's value may itself be too low. Neither cell's value is known to be right. This capture's own is the first cell's, so it and the distance, Huang–Rhys factor, barrier and emission that go with it can't be trusted. The zero-phonon line doesn't depend on it.", "Where Ru has a partly filled d or f shell, its levels are less sure, since its starting structures and spins come mostly from semilocal functionals, and a hybrid too can misplace such a shell."], "on DD-RSH-CAM": ["Our DFT code then relaxed the perfect cell and eight of the defect's structures in DD-RSH-CAM, on the same lattice. The perfect cell's atoms hardly moved. The valence-band top is the perfect cell's highest level, moved by DD-RSH-CAM's step from its k-point to the true top, and the gap of 1.6 eV is DD-RSH-CAM's by our DFT code. DD-RSH-CAM's share of exact exchange falls from 100% at short range to 9% at long range, which is the inverse of the crystal's electronic permittivity, and is half way between at 0.4 Å.", "At each structure's end our DFT code searched for a lower electronic state, with the net spin free. The atoms were held in that search, so it can miss a state that is lower only once they have moved. For the states that count it found none more than 0.03 eV lower.", "Last, this hybrid relaxed the defect straight from each supplied structure. At −1 that gave the state that counts, whose gain on relaxing is from there.", "With r²SCAN, VASP also relaxed the states that are stable or nearly so in a larger supercell, of 128 atoms whose images lie 16.0 Å apart, and corrected them likewise. That changed their energies by +0.03 eV at +1, +0.23 eV at 0 and +0.22 eV at −1. In that cell they and the perfect crystal were last relaxed with four k-points in place of one, which by itself changed their energies by up to 0.31 eV. DD-RSH-CAM wasn't run in that cell, and its energies at those charges are given the same changes. A still larger cell might move a level by up to as much again, either way. Any other charge takes the change of the nearest one that was repeated.", "As the Fermi level rises through the gap, the defect's charge goes from +1 to 0, then −1. (+1/0) lies 0.59 eV above the valence-band top and 0.98 eV below the conduction-band bottom. (0/−1) lies 1.01 eV above the valence-band top and 0.56 eV below the conduction-band bottom.", "Counting from the valence-band top, the study from r²SCAN's energies, in HSE06's gap of 1.4 eV, has (+1/0) at 0.65 eV; (0/−1) at 1.08 eV. That puts (+1/0) 0.70 eV and (0/−1) 0.28 eV below HSE06's conduction-band bottom.", "At a charge of −1, with two unpaired electrons and 68% of the atoms' spin on one Ru, it has 4 As at 2.37 to 2.43 Å, where Ga had 4 As at 2.45 Å. At a charge of 0, with one unpaired electron and 68% of the atoms' spin on one Ru, it has 4 As at 2.37 to 2.39 Å, where Ga had 4 As at 2.45 Å. At a charge of +1, it has 4 As at 2.36 Å, where Ga had 4 As at 2.45 Å.", "The defect's own relaxation in DD-RSH-CAM gained 0.02 eV at +1, 0.01 eV at 0, 0.08 eV at −1, 0.01 eV at −2 and 0.02 eV at −3.", "At a charge of +1 the defect can capture an electron from the conduction-band bottom, which frees 0.98 eV. The atoms then move, by 3.3 amu^½ Å in mass-weighted distance, and give 0.21 eV to phonons. Of that relaxation, 0.02 eV is the correction for the cell's size, mostly for the ions' polarisation beyond it. The motion and its forces are only those within the cell. By the forces that set off that motion, the phonons' mean energy is 22 meV. Any error in DD-RSH-CAM's gap passes into these energies. This isn't the light of a transition within Ru's own d or f shells, which wasn't calculated. This hybrid's light, as it's calculated here, wasn't checked against measurement. In r²SCAN a larger supercell with four k-points makes the relaxation energy 65% lower. If the defect's level is nearly degenerate, those four can hide a real Jahn–Teller distortion, and that cell's value may itself be too low. Neither cell's value is known to be right. This capture's own is the first cell's, so it and the distance, Huang–Rhys factor, barrier and emission that go with it can't be trusted. The zero-phonon line doesn't depend on it.", "Where Ru has a partly filled d or f shell, its levels are less sure, since its starting structures and spins come mostly from semilocal functionals, and a hybrid too can misplace such a shell."]}, "run_times": ["HSE06 single point, with a search for lower states, in our DFT code, 2 runs (54 atoms): 14 to 16 s each on one H200.", "HSE06 relaxation, with a search for lower states, in our DFT code (54 atoms): 11 s on one H100.", "HSE06 band edges of the host in our DFT code (2 atoms): 6 s on 16 vCPUs (AMD EPYC).", "HSE06 relaxation, with a search for lower states, in our DFT code, 8 runs (54 atoms): 16 to 34 s each on one H200.", "DD-RSH-CAM single point, with a search for lower states, in our DFT code (54 atoms): 31 s on one H100.", "DD-RSH-CAM relaxation, with a search for lower states, in our DFT code, 8 runs (54 atoms): 18 to 68 s each on one H200.", "DD-RSH-CAM band edges of the host in our DFT code (2 atoms): 7 s on 16 vCPUs (AMD EPYC).", "HSE06 relaxation, with a search for lower states, in our DFT code, 2 runs (54 atoms): 711 to 793 s each on 8 vCPUs (AMD EPYC).", "DD-RSH-CAM relaxation, with a search for lower states, in our DFT code, 2 runs (54 atoms): 1,098 to 3,643 s each on 8 vCPUs (AMD EPYC, Intel Xeon).", "DD-RSH-CAM single point, with a search for lower states, in our DFT code (54 atoms): 25 s on one H200.", "HSE06 single point of a reference in our DFT code, 2 runs (2 to 4 atoms): 24 to 35 s each on 8 vCPUs (AMD EPYC).", "r²SCAN single point, with a search for lower states, in our DFT code, 4 runs (54 atoms): 35 to 113 s each on 8 vCPUs (AMD EPYC).", "r²SCAN single point of a reference in our DFT code, 2 runs (2 to 4 atoms): 4 to 6 s each on 8 vCPUs (AMD EPYC).", "G₀W₀ of the host in our DFT code (2 atoms): 6 s on 16 vCPUs (AMD EPYC).", "G₀W₀ of a doped supercell in our DFT code (54 atoms): 65 s on 16 vCPUs (AMD EPYC)."]}